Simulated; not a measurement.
{"formula": "Ni2TiSn", "space_group": "Fm-3m", "property": "relaxed structure and formation energy", "method": {"name": "r²SCAN", "program": "dft", "known_error": "On alloys and other crystals with few anions or none in our tests, it missed measured formation enthalpies by 0.05 eV per atom and volumes by 1.5% on average."}, "notes": ["A learned potential took the relaxation's first steps, and DFT finished it. No distortion of lower symmetry was looked for, except any that an order of spins or orbitals brings, so the crystal may be unstable against one.", "The values with spin–orbit coupling rest on a further run, with no atom moved. All the others leave it out.", "The hull is built from a list of measured and predicted phases of these elements, in the same method. Most of those were relaxed by a learned potential and then loosely by DFT, which in a few left the potential's cell as it was.", "In our tests the cohesive energies of 22 transition metals missed by 0.4 eV per atom on average, and a compound carries its elements' errors in proportion.", "The states at the Fermi level are averaged over about 0.1 eV.", "r²SCAN puts grey tin, the reference for Sn, about 0.1 eV per atom too far below white tin, the metal (against the real difference in Mehl et al., arXiv:2010.07168). So a metal's formation energy can be about 0.1 eV too high for each Sn atom, as our fit to measured intermetallics also finds, with a wide scatter. That changes its energy above the hull only where elemental Sn is a competing phase."], "structure": {"cell": {"a": 6.067}, "sites": [["Ni", "8c", 0.25, 0.25, 0.25], ["Ti", "4a", 0, 0, 0], ["Sn", "4b", 0.5, 0.5, 0.5]], "relaxed_in": "r²SCAN", "before_relaxation": {"source": "a measured one from the Crystallography Open Database", "space_group": "Fm-3m", "cell": {"a": 6.089}, "sites": [["Ni", "8c", 0.25, 0.25, 0.25], ["Ti", "4a", 0, 0, 0], ["Sn", "4b", 0.5, 0.5, 0.5]]}}, "values": {"formation_energy_eV_per_atom": -0.428, "energy_above_hull_meV_per_atom": 55, "cohesive_energy_eV_per_atom": 4.74, "band_gap_eV": 0.0, "states_at_fermi_level_per_eV_per_atom": 0.58, "unenhanced_sommerfeld_coefficient_mJ_per_K2_per_mol_of_atoms": 1.37, "density_g_per_cm3": 8.45, "volume_Å3_per_atom": 13.95, "magnetic_order": "none", "formation_energy_with_spin_orbit_eV_per_atom": -0.427, "band_gap_with_spin_orbit_eV": 0.0, "states_at_fermi_level_with_spin_orbit_per_eV_per_atom": 0.58, "dimensions_of_bonding": 3, "is_polar": false, "nearest_neighbours_Å": {"Ni–Sn": 2.63, "Ni–Ti": 2.63}, "neighbours": {"Ni": "4 Ti at 2.63 Å, 4 Sn at 2.63 Å and 6 Ni at 3.03 Å", "Ti": "8 Ni at 2.63 Å and 6 Sn at 3.03 Å", "Sn": "8 Ni at 2.63 Å and 6 Ti at 3.03 Å"}, "lowest_mixture_of_other_formulas": [{"formula": "TiNiSn", "space_group": "F-43m", "share_of_atoms": 0.536, "formation_energy_eV_per_atom": -0.581, "structure_is_from": "the Materials Project"}, {"formula": "TiNi3", "space_group": "P6_3/mmc", "share_of_atoms": 0.286, "formation_energy_eV_per_atom": -0.465, "structure_is_from": "the Materials Project"}, {"formula": "Ni3Sn2", "space_group": "Pnma", "share_of_atoms": 0.179, "formation_energy_eV_per_atom": -0.215, "structure_is_from": "the Materials Project"}], "energy_above_that_mixture_meV_per_atom": 55}, "measured": ["Measured at an unlisted temperature: a = 6.089 Å (Jeitschko, Metallurgical Transactions 1, 3159, 1970; COD 1538588). The relaxed volume is 1.1% smaller.", "The measured enthalpy of formation is −0.485 ± 0.021 eV per atom, by direct reaction calorimetry, taken here to be of the form with space group Fm-3m (Yin et al., Journal of Alloys and Compounds, 2015).", "Measurements find no magnetic order (quoted by Chatterjee et al., arXiv:2204.13462, 2022).", "The measured linear thermal expansion is about 13.3 × 10⁻⁶/K, at room temperature, by dilatometry, on an arc-melted ingot (Hermet et al., arXiv:1504.01606, 2015).", "A measured enthalpy of formation is usually for about 298 K, and from the elements in their standard states. It includes zero-point motion and the heat that the compound and its elements take up from 0 K, which a calculated formation energy leaves out.", "Measured: Sommerfeld coefficient 1.72 mJ/(K²·mol of atoms) (Heusler).", "Measured: band gap 0 eV (Heusler, a metal, no gap).", "Measured: density 8.35 g/cm³ (AlCu2Mn type, powder, X-ray density).", "Measured: formation enthalpy -187 kJ/mol (298 K, direct reaction calorimetry).", "Measured: volume 14.11 Å³/atom (diffraction)."], "notes_on_the_results": {"notes": ["The formation energy is relative to ferromagnetic fcc Ni, ω-Ti (lower in r²SCAN than its usual form) and grey Sn.", "Learned potentials relaxed some other structures of this formula and put them higher, and DFT didn't calculate them. The nearest is in space group P4/mmm, and is estimated to lie about 135 meV per atom higher.", "The relaxed crystal is itself among the listed phases, one from the Materials Project, and the Materials Project or the COD lists a sample in its space group.", "No lower state came from starting with parallel or opposed spins."]}, "run_times": {"relaxation_and_ground_state": ["r²SCAN single point, 7 runs: from 1 s (4 atoms, 8×8×8 k-mesh, light settings) to 50 s (8 atoms, 256 k-points, spin-polarised, light settings) on 4 vCPUs, summing to 1.8 min.", "r²SCAN relaxation, 2 runs (4 atoms, 4 steps): 10 s (9×9×9 k-mesh) and 18 s (16×16×16 k-mesh) on 4 vCPUs.", "r²SCAN single point with band energies (4 atoms, 9×9×9 k-mesh, bands at 132 k-points): 10 s on 4 vCPUs (Intel Xeon Platinum 8375C).", "r²SCAN single point with density of states (4 atoms, 14×14×14 k-mesh): 6 s on 4 vCPUs (AMD EPYC 9R45).", "r²SCAN+SOC single point with density of states (4 atoms, 14×14×14 k-mesh): 44 s on 4 vCPUs (Intel Xeon 6975P-C).", "Together these used 13 vCPU-minutes."]}}